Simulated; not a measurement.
{"formula": "RbKUO4", "space_group": "I4mm", "property": "Bader charges", "method": {"name": "r²SCAN, with Bader's analysis of the density", "program": "our DFT code", "known_error": "In our tests on over 100 crystals, our DFT code's and VASP's mean charges of an element differed by 0.01 e in the median, and by about 0.3 e at most, in perchlorates, where our DFT code's match a calculation with all the electrons."}, "notes": ["Sites are numbered by element in the order of the structure's list, and are given only where an element's atoms differ by 0.05 e or more.", "A Bader charge is not an oxidation state: in a salt it's usually smaller, and in an alloy it also counts how the atoms share the space.", "Our own script averages the atoms' charges, and gives any maximum of the density on a bond between two like atoms of a non-metal or metalloid to those atoms.", "The values leave out spin–orbit coupling.", "The remaining notes are on the crystal's structure and ground state.", "Where empty 5f levels set the gap, that in r²SCAN can be far narrower than a hybrid functional's, and we haven't tested it against measurement.", "With spin–orbit coupling a gap in r²SCAN is usually too narrow, so it needn't be nearer the real one than the gap without."], "values": {"mean_charges_e": {"Rb": 0.86, "K": 0.87, "U": 2.96, "O": -1.17}, "charges_of_unlike_sites_e": {"O1": -1.13, "O2": -1.13, "O3": -1.21}, "mean_basin_volumes_Å3": {"Rb": 25.6, "K": 20.8, "U": 14.2, "O": 16.7}}, "structure": {"cell": {"a": 4.352, "c": 13.611}, "sites": [["Rb", "2a", 0, 0, 0], ["K", "2a", 0, 0, 0.3031], ["U", "2a", 0, 0, 0.6546], ["O", "2a", 0, 0, 0.5125], ["O", "2a", 0, 0, 0.7959], ["O", "4b", 0, 0.5, 0.1563]], "relaxed_in": "r²SCAN", "starting_structure": "a calculated one from the Alexandria database"}, "ground_state": {"method": "r²SCAN", "program": "our DFT code", "energy_above_hull_meV_per_atom": 4, "magnetic_order": "none"}, "run_times": {"this_property": ["Our DFT code, r²SCAN single point with Bader charges (7 atoms, 288 k-points): 24 s on 4 vCPUs (Intel Xeon)."]}}